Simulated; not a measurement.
{"formula": "Nd2ScSi2", "space_group": "P4/mbm", "property": "phonon-limited electrical resistivity", "method": {"name": "An attempt at harmonic phonons and their coupling to the electrons by linear response in r²SCAN, without spin–orbit coupling, and then at the Boltzmann equation, whose result our own script scales to the converged plasma energy", "program": "our DFT code", "known_error": "In our tests it gave 0.35 to 1.6 times the measured resistivities of 37 compounds, and typically 0.85 times, but no crystal in those tests has 4f moments."}, "notes": ["Our DFT code relaxed the crystal again in r²SCAN, where its volume is the same. Linear response gave its harmonic phonons and their coupling to the electrons, on a mesh that stands for a supercell 14 Å wide. The electrons' smearing of 0.4 eV, with which the phonons were calculated, can hide a weak charge-density wave. For the sums over the Fermi surface, the phonons and their coupling were interpolated onto a much denser mesh.", "Spin fluctuations are left out, and if they are strong here they would add to the resistivity. The 4f moments of Nd, which would scatter the carriers too, are left out.", "The remaining notes are on the crystal's structure and ground state.", "Nd is calculated as trivalent, with its 4f electrons held in the core, so their moment and levels are left out. Its PAW file is pslibrary's, regenerated with an added f projector that was set by agreement with VASP."], "caution": "Some of these results are doubtful; see the notes after them.", "structure": {"cell": {"a": 7.391, "c": 4.428}, "sites": [["Nd", "4g", 0.1773, 0.6773, 0], ["Sc", "2b", 0, 0, 0.5], ["Si", "4h", 0.3822, 0.8822, 0.5]], "relaxed_in": "r²SCAN", "starting_structure": "a calculated one from the Materials Project"}, "values": {"resistivity_300K_microohm_cm": null}, "ground_state": {"method": "r²SCAN", "program": "our DFT code", "energy_above_hull_meV_per_atom": 0, "magnetic_order_without_4f_moments": "ferromagnetic"}, "notes_on_the_results": {"notes": ["No value is given. The ground state has moments, which a run in PBEsol didn't keep, and this calculation is of the crystal without them.", "The run's numbers follow all the same. They may be far off.", "By the Boltzmann equation, phonons give a perfect crystal 90.5 μΩ cm at 300 K, as the inverse of its mean conductivity. It is 83.9 in the plane of a and b, and 108 along c.", "Carriers, in r²SCAN: a plasma energy of 2.50 eV, 0.80 states per eV per atom at the Fermi level, and a root mean square speed of 0.27 × 10⁶ m/s. The plasma energy is a root mean square over directions. It is 2.57 in the plane of a and b, and 2.34 along c. The density of states is averaged over much less than 0.1 eV, and a mean over that range differs from it.", "Scattering: λ = 0.44, and λ_tr = 0.50 with each collision counted by how much it turns the current. Half of λ_tr comes from phonons under 18.6 meV. The lifetime, by Drude's formula, is 8.67 fs.", "In μΩ cm, the resistivity is 1207 λ_tr over the square of the plasma energy in eV, times 0.94 for how fully 300 K excites the phonons, and times 0.99 for the rest: the current favours the states that scatter least, and the bands change within kT of the Fermi level. With only the temperature and the phonons' excitation changed, as in Ziman's formula, it rises by 0.371% per K at 300 K, and falls to 13.2 μΩ cm at 77 K, where that formula errs high. Half of the resistivity at 77 K comes from phonons under 12.8 meV.", "The mean free path, weighted by the current, is 2.80 nm. That is so short that a real crystal's resistivity would begin to saturate, below this value. A square wire 8 nm wide along a, the best of three directions at right angles, would have 114 μΩ cm, if its walls scatter every electron diffusely. Wires in other directions may differ: in our two tests on cubic metals, they gave up to 7% more in NiAl, and about twice as much in ReO₃.", "By Drude's formula, the resistivity is scaled from the plasma energy on the Fermi surface's mesh to the converged one. The mean free path isn't scaled, and its change with the mesh isn't given. With an eighth of the points on the mesh for the Fermi surface, the resistivity comes out 2% lower, and changes by up to 3% along single directions, and the wire's differs by 2%. The full mesh's density of states is within 3% of the converged one. The phonons' own mesh wasn't refined. At q = (0.5, 0, 0) and q = (0.5, 0, 0.5) in the reciprocal axes of the cell that is given, where a distortion would double the primitive cell, the phonons are merely interpolated, so an instability there could be missed.", "The remaining notes are on the crystal's structure and ground state.", "DFT often gives a metal weak moments, outside its 4f shells, that the real one lacks, so this one's may not be real. In the real crystal, ordered 4f spins can induce such weak moments, and set their order."]}, "run_times": {"this_property": ["Our DFT code, r²SCAN single point, 2 runs (10 atoms): 7 s (45 k-points) and 16 s (350 k-points) on 4 vCPUs (AMD EPYC).", "Our DFT code, r²SCAN relaxation (10 atoms, 160 k-points, 4 steps): 7 s on 16 vCPUs (AMD EPYC).", "Our DFT code, r²SCAN DFPT electron–phonon coupling with its ground state, Boltzmann resistivity and Eliashberg equations (10 atoms, 64 k-points, 8-point q-mesh, 1,728-point fine k- and q-mesh): 31 min on 32 vCPUs (AMD EPYC).", "Together these used 17 vCPU-hours."]}}